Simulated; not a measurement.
{"formula": "ScHfNi2", "space_group": "Fm-3m", "property": "optical response and colour of a metal", "method": {"name": "r²SCAN", "program": "dft", "known_error": "In our tests on 21 metals, its reflectance near 633 nm missed the measured one by 4 percentage points in the median, but by 19 to 28 in copper, TiN and AuAl₂, and in an earlier test by 38 in VN."}, "notes": ["The spectrum is that of independent particles, without local fields or spin–orbit coupling. The free electrons' damping isn't calculated, but taken as 0.1 eV. The transitions between bands are smeared by 0.1 eV, and their lifetimes, which would smooth peaks and dips, are left out.", "A reflectance is a flat surface's at normal incidence, and the colour is that of its mirror reflection in daylight. They and ε are means over polarisations. The film is free-standing and has that mean ε, and the sunlight is AM1.5G. The sphere is far smaller than the wavelength, and a value for a range is a mean over photon energy. The dip is the lowest clear local minimum from 390 to 750 nm, and its place is only rough.", "The lowest plasmon is taken as the first energy at which ε₁ rises through zero with an ε₂ under 2, or under 5 if that zero is sharp. The strongest peak of energy loss can lie far higher. Over 8 eV ε₁ often grazes zero, so the plasmon can be many eV wide, and another zero could have counted. Its energy hasn't been tested against measurement."], "values": {"unscreened_plasma_energy_of_free_electrons_eV": 5.93, "lowest_plasmon_eV": 13.78, "interband_onset_eV": null, "reflectance_percent": {"450 nm": 41, "550 nm": 39, "633 nm": 35, "650 nm": 35}, "permittivity_at_633_nm": {"ε1": 2.8, "ε2": 8.7}, "dip_in_reflectance": {"wavelength_nm": 650, "reflectance_percent": 35}, "interband_ε2": {"0.5 eV": 24, "0.75 eV": 17, "1 eV": 16, "1.25 eV": 10, "1.5 eV": 6.3, "2 eV": 8.7, "3 eV": 12, "5 eV": 13}, "colour_CIELAB": {"L*": 68, "a*": -2, "b*": -3, "C*": 3}, "sunlight_absorbed_by_an_opaque_piece_percent": 43, "daylight_through_a_10_nm_film_percent": 39, "absorption_of_a_small_sphere_in_water_um2_per_um3": {"400 to 700 nm": 17, "700 to 1350 nm": 11}, "mean_interband_ε2_from_800_to_2500_nm": 14}, "structure": {"cell": {"a": 6.306}, "sites": [["Sc", "4a", 0, 0, 0], ["Hf", "4b", 0.5, 0.5, 0.5], ["Ni", "8c", 0.25, 0.25, 0.25]], "relaxed_in": "r²SCAN", "starting_structure": "a calculated one from the Alexandria database"}, "ground_state": {"method": "r²SCAN", "program": "dft", "energy_above_hull_meV_per_atom": 54, "magnetic_order": "none"}, "notes_on_the_results": {"notes": ["The mean ε₁ first rises through zero at 1.80 eV, but with an ε₂ of 7.7 that is too damped to count as a plasmon. The lowest zero that is sharp, or has little loss, is the plasmon at 13.78 eV.", "Up to 8 eV, the mean ε₂ of the transitions between bands has local peaks of 14 at 3.6 eV, 14 at 5.1 eV and 4.5 at 7.5 eV. It is already over 1 at 0.3 eV, the lowest energy that is looked at, so no onset is given. A clear window, in which it stays under 1 just above the plasmon, is looked for only where the plasmon lies under 5 eV.", "Between 0.5 and 5 eV, a small sphere of it in water absorbs with its most prominent peak at 1.66 eV, where its cross-section for each volume is 25 μm² per μm³ and ε is −3.0 + 7.2i. By 5 eV that cross-section has risen further, to 38. The sphere's plasmon needs ε₁ near −3.5 and a small ε₂.", "The remaining notes are on the crystal's structure and ground state.", "Another structure of this formula, one from Alexandria in space group Amm2, lies 38 meV per atom below the crystal."]}, "run_times": {"this_property": ["r²SCAN single point with independent-particle optics (4 atoms, 1,024 k-points, 78 bands, k·p interpolation between the k-points): 51 s on 4 vCPUs (Intel Xeon)."]}}